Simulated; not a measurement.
{"formula": "AuVI6", "space_group": "C2/m", "property": "orbital make-up of the electronic states", "method": {"name": "r²SCAN+U+rVV10 (U = 1 eV on V), with Löwdin's projections of the states", "program": "our DFT code", "known_error": "In our tests on eleven compounds of Cr to Ni, VASP's U, which acts on other orbitals than our DFT code's, gave the d states 1 to 9 points more of the valence edge, in one made the lowest empty state another band's, and moved the d states' centre up by up to 0.4 eV and the anion's p down by up to 0.6 in the five where those were compared, while another choice of orbitals often changes a share by 10 to 60% of itself."}, "notes": ["Our DFT code projects the states on free atoms' orbitals, made orthogonal by Löwdin's method, and our own script averages over energy, so counts and shares are approximate.", "A shell's centre is the mean energy of the middle 80% of its filled states, over all its element's atoms, and its marks are the means around their 10% and 90% points. Its count includes its share of the bonds, so a formally empty shell has one too.", "Energies are from the Fermi level, and states are counted down to −12 eV, or −17 for V 3d and I 5p. A shell may have gaps between its marks, so its centre is a mean and needn't be a level. Weight in a distant band can pull a mark far out, and the centre too.", "The U lowers the filled states of the shell that it acts on and raises the empty ones, so these figures depend on its size.", "Densities of states are of both spins, and are converged to about 5%, except beside narrow peaks and in dips. Those at the Fermi level are averaged over about 0.1 eV, so beside a steep edge they take in its tail.", "The rest of the states lies in shells that aren't named, such as most elements' outer s, or in no orbital, as between the atoms. Most metals' empty p shells aren't projected on, so their neighbours' counts and shares take in part of that weight.", "These states are calculated without spin–orbit coupling, which would split Au 5d and I 5p.", "The remaining notes are on the crystal's structure and ground state.", "r²SCAN+U+rVV10 can choose the wrong magnetic order, or give one to a crystal that really has none."], "caution": "The crystal's structure or ground state is in some doubt; see the notes after the results.", "structure": {"cell": {"a": 7.332, "b": 11.469, "c": 7.912, "beta": 121.61}, "sites": [["Au", "2a", 0, 0, 0], ["V", "2c", 0, 0, 0.5], ["I", "4i", 0.4324, 0, 0.7174], ["I", "8j", 0.0072, 0.1657, 0.2424]], "relaxed_in": "r²SCAN+U+rVV10 (U = 1 eV on V)", "starting_structure": "a calculated one from the Alexandria database"}, "values": {"filled_shells": {"Au 5d": {"electrons_per_atom": 9.4, "centre_eV": -4.68, "lower_mark_eV": -5.9, "upper_mark_eV": -2.7}, "V 3d": {"electrons_per_atom": 3.6, "centre_eV": -2.12, "lower_mark_eV": -3.8, "upper_mark_eV": -0.9}, "I 5p": {"electrons_per_atom": 5.2, "centre_eV": -2.4, "lower_mark_eV": -4.7, "upper_mark_eV": -0.8}}, "states_at_the_fermi_level_per_eV_per_atom": 0.43, "mean_states_per_eV_per_atom_in_ranges_from_the_fermi_level": {"−1.5 to 0 eV": 0.89, "−0.3 to 0 eV": 0.27, "0 to 0.3 eV": 0.53, "0 to 1.5 eV": 0.25}, "shares_at_the_fermi_level_percent": {"I 5p": 75, "V 3d": 12, "Au 5d": 11, "the rest": 2}, "states_at_the_fermi_level_per_eV_per_atom_of_its_element": {"Au 5d": 0.39, "V 3d": 0.4, "I 5p": 0.43}}, "ground_state": {"method": "r²SCAN+U+rVV10", "program": "our DFT code", "energy_above_hull_meV_per_atom": 59, "magnetic_order": "antiferromagnetic", "kind_of_order_is_decided_in_this_method": false}, "notes_on_the_results": {"notes": ["Within 1.5 eV of the Fermi level the density of states, per eV and atom and averaged over about 0.1 eV, is highest (1.59) at −0.95 eV. Unaveraged, it is under 0.002, as in a gap or a very light band, from about +0.82 to +1.57 eV.", "The remaining notes are on the crystal's structure and ground state.", "The magnetic order is undecided, since the lowest states are too close to rank with confidence.", "The electrons with a U may settle in several states, and this is the lowest that a search found in this cell.", "The crystal comes out as a metal with its U, which suits insulators: a U favours moments, and an order of charges or orbitals that would open a gap can be missed."]}, "run_times": {"this_property": ["Our DFT code, r²SCAN+U+rVV10 single point with density of states (16 atoms, 108 k-points, 600-point k-mesh for the density of states, spin-polarised): 5.1 min on 16 vCPUs (Intel Xeon)."]}}